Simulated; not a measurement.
{"formula": "RhSb2O6", "space_group": "P4_2/mnm", "property": "optical response and colour of a metal", "method": {"name": "r²SCAN", "program": "dft", "known_error": "In our tests on 21 metals, its reflectance near 633 nm missed the measured one by 4 percentage points in the median, but by 19 to 28 in copper, TiN and AuAl₂, and in an earlier test by 38 in VN."}, "notes": ["The spectrum is that of independent particles, without local fields or spin–orbit coupling. The free electrons' damping isn't calculated, but taken as 0.1 eV. The transitions between bands are smeared by 0.1 eV, and their lifetimes, which would smooth peaks and dips, are left out.", "A reflectance is a flat surface's at normal incidence, and the colour is that of its mirror reflection in daylight. They and ε are means over polarisations. The film is free-standing and has that mean ε, and the sunlight is AM1.5G. The sphere is far smaller than the wavelength, and a value for a range is a mean over photon energy. The dip is the lowest clear local minimum from 390 to 750 nm, and its place is only rough.", "Correlation, which makes the electrons of a narrow d band heavier, is left out, so the real plasma energies are probably lower.", "The lowest plasmon is taken as the first energy at which ε₁ rises through zero with an ε₂ under 2, or under 5 if that zero is sharp."], "values": {"unscreened_plasma_energy_of_free_electrons_eV": 2.62, "least_unscreened_plasma_energy_over_polarisations_eV": 1.68, "polarisation_of_plasmon_and_onset": "across c", "lowest_plasmon_eV": null, "interband_onset_eV": null, "reflectance_percent": {"450 nm": 14, "550 nm": 20, "633 nm": 16, "650 nm": 17}, "permittivity_at_633_nm": {"ε1": 2.6, "ε2": 3.1}, "dip_in_reflectance": {"wavelength_nm": 610, "reflectance_percent": 16}, "interband_ε2": {"0.5 eV": 6.4, "0.75 eV": 11, "1 eV": 7.8, "1.25 eV": 3.5, "1.5 eV": 3.3, "2 eV": 2.9, "3 eV": 2.2, "5 eV": 4.1}, "colour_CIELAB": {"L*": 49, "a*": -6, "b*": 9, "C*": 11}, "sunlight_absorbed_by_an_opaque_piece_percent": 72, "daylight_through_a_10_nm_film_percent": 70, "width_of_hyperbolic_range_eV": 0.0, "absorption_of_a_small_sphere_in_water_um2_per_um3": {"400 to 700 nm": 15, "700 to 1350 nm": 18}, "mean_interband_ε2_from_800_to_2500_nm": 6.6}, "structure": {"cell": {"a": 4.735, "c": 9.537}, "sites": [["Rh", "2a", 0, 0, 0], ["Sb", "4e", 0, 0, 0.3334], ["O", "4f", 0.3078, 0.3078, 0], ["O", "8j", 0.3068, 0.3068, 0.332]], "relaxed_in": "r²SCAN", "starting_structure": "a guess, made by putting other elements into another crystal's structure, and relaxing or resizing it with learned potentials"}, "ground_state": {"method": "r²SCAN", "program": "dft", "energy_above_hull_meV_per_atom": 85, "magnetic_order": "none"}, "notes_on_the_results": {"notes": ["The free electrons' plasma energy is 2.62 eV (3.0 across c and 1.7 along c). The plasmon is given for light polarised across c, where the crystal conducts best. That polarisation's ε₁ first rises through zero at 1.39 eV, but with an ε₂ of 3.4 that is too damped to count as a plasmon. With such a loss a zero counts only if its width is under a fifth of its energy, and this one's width is 0.97 eV. That polarisation has no plasmon up to 24 eV.", "Up to 8 eV, the mean ε₂ of the transitions between bands has local peaks of 11 at 0.8 eV and 6.4 at 6.0 eV. For light polarised across c, the ε₂ of the transitions between bands is already over 1 at 0.3 eV, the lowest energy that is looked at, so no onset is given. But it falls under 1 higher up. Counting only energies below 5 eV, it stays there longest from 3.67 eV, and that stretch ends at 3.88 eV.", "At 633 nm, depending on the polarisation, it reflects 14% across c and 20% along c, a contrast of 6 points.", "Between 0.5 and 5 eV, a small sphere of it in water absorbs with its most prominent peak at 1.20 eV, where its cross-section for each volume is 28 μm² per μm³ and ε is −2.5 + 3.6i for the polarisation that absorbs most. The sphere's plasmon needs ε₁ near −3.5 and a small ε₂.", "From 0.49 eV to 0.91 eV, ε₁ is negative for one polarisation and positive for another, and that is the widest of several such stretches. But to count as hyperbolic it has to be larger in size than ε₂ in both, and no such range is 0.05 eV wide. Within that stretch it comes nearest at 0.62 eV, where ε is −12 + 8.3i across c and 5.0 + 15i along c."]}, "run_times": {"this_property": ["r²SCAN single point with independent-particle optics (18 atoms, 294 k-points, 147-point k-mesh for the optics, 163 bands, k·p interpolation between the k-points): 91 s on 4 vCPUs (AMD EPYC)."]}}